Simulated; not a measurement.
{"formula": "LaAu2AlGe", "space_group": "P4/nmm", "property": "orbital make-up of the electronic states", "method": {"name": "r²SCAN, with Löwdin's projections of the states", "program": "our DFT code", "known_error": "In our tests on 61 crystals, our DFT code and VASP agreed within 0.05 eV on a centre and 1 point on a share nine times in ten, but another choice of orbitals often changes a share by 10 to 60% of itself, and typically moves a centre by 0.1 eV, or by 0.3 for an early metal's d and 0.7 for a metal's p."}, "notes": ["Our DFT code projects the states on free atoms' orbitals, made orthogonal by Löwdin's method, and our own script averages over energy, so counts and shares are approximate.", "A shell's centre is the mean energy of the middle 80% of its filled states, over all its element's atoms, and its marks are the means around their 10% and 90% points. Its count includes its share of the bonds, so a formally empty shell has one too.", "Energies are from the Fermi level, and states are counted down to −12 eV, or −17 for La 5d, Al 3p, Ge 4s and Ge 4p. A shell may have gaps between its marks, so its centre is a mean and needn't be a level. Weight in a distant band can pull a mark far out, and the centre too.", "Densities of states are of both spins, and are converged to about 5%, except beside narrow peaks and in dips. Those at the Fermi level are averaged over about 0.1 eV, so beside a steep edge they take in its tail.", "The rest of the states lies in shells that aren't named, such as most elements' outer s, or in no orbital, as between the atoms. Most metals' empty p shells aren't projected on, so their neighbours' counts and shares take in part of that weight.", "The d shell of La is wide enough to take in part of the neighbours' states, so its weight in the filled states and at the Fermi level can be too high.", "The f shell of La is empty in the free atom, so its count is mixed in from other states, and its weight in the filled states and at the Fermi level depends much on the projection.", "These states are calculated without spin–orbit coupling, which would split Au 5d."], "structure": {"origin_choice": 2, "cell": {"a": 4.397, "c": 10.762}, "sites": [["La", "2c", 0.25, 0.25, 0.2407], ["Au", "2a", 0.75, 0.25, 0], ["Au", "2c", 0.25, 0.25, 0.6257], ["Al", "2b", 0.75, 0.25, 0.5], ["Ge", "2c", 0.25, 0.25, 0.8616]], "relaxed_in": "r²SCAN", "starting_structure": "a calculated one from the Open Quantum Materials Database"}, "values": {"filled_shells": {"La 5d": {"electrons_per_atom": 2.2, "centre_eV": -2.51, "lower_mark_eV": -7.4, "upper_mark_eV": -0.4}, "La 4f": {"electrons_per_atom": 0.2, "centre_eV": -1.96, "lower_mark_eV": -5.8, "upper_mark_eV": -0.2}, "Au 5d": {"electrons_per_atom": 9.5, "centre_eV": -5.35, "lower_mark_eV": -6.5, "upper_mark_eV": -3.7}, "Al 3p": {"electrons_per_atom": 2.3, "centre_eV": -3.26, "lower_mark_eV": -7.2, "upper_mark_eV": -0.6}, "Ge 4s": {"electrons_per_atom": 1.5, "centre_eV": -8.81, "lower_mark_eV": -10.4, "upper_mark_eV": -2.6}, "Ge 4p": {"electrons_per_atom": 3.0, "centre_eV": -3.28, "lower_mark_eV": -6.5, "upper_mark_eV": -0.7}}, "states_at_the_fermi_level_per_eV_per_atom": 0.34, "mean_states_per_eV_per_atom_in_ranges_from_the_fermi_level": {"−1.5 to 0 eV": 0.51, "−0.3 to 0 eV": 0.34, "0 to 0.3 eV": 0.31, "0 to 1.5 eV": 0.31}, "shares_at_the_fermi_level_percent": {"La 5d": 35, "Ge 4p": 19, "Al 3p": 16, "Au 5d": 10, "La 4f": 6, "Ge 4s": 2, "the rest": 12}, "states_at_the_fermi_level_per_eV_per_atom_of_its_element": {"La 5d": 0.6, "La 4f": 0.096, "Au 5d": 0.083, "Al 3p": 0.27, "Ge 4s": 0.027, "Ge 4p": 0.32}}, "ground_state": {"method": "r²SCAN", "program": "our DFT code", "energy_above_hull_meV_per_atom": 0, "magnetic_order": "none"}, "notes_on_the_results": {"notes": ["Within 1.5 eV of the Fermi level the density of states, per eV and atom and averaged over about 0.1 eV, is highest (0.73) at −0.90 eV. It stays above half of that from −2.63 to −0.23 eV, which reaches beyond those 1.5 eV. Within 1.5 eV of the Fermi level it is lowest (0.20) at +1.00 eV."]}, "run_times": {"this_property": ["Our DFT code, r²SCAN single point with density of states (10 atoms, 256 k-points, 1,350-point k-mesh for the density of states): 20 s on 16 vCPUs (AMD EPYC)."]}}